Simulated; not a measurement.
{"formula": "MgZn2Sb2", "space_group": "P-3m1", "property": "Mössbauer parameters", "of": {"nucleus": "121Sb"}, "method": {"name": "r²SCAN", "program": "dft", "known_error": "In our tests its isomer shifts missed 16 measured ones by 0.5 mm/s on average, and its quadrupole couplings missed 83 measured ones of various elements, three of them Sb's, by 10% in the median."}, "notes": ["The parameters are for atoms at rest. Velocities are for the γ ray of 37.13 keV. The coupling is eQVzz, for the ground level's tabulated quadrupole moment Q of −543 mb (Stone, IAEA, INDC(NDS)-0833, 2021).", "The isomer shift is against InSb, from the density at the nucleus by a straight line that is fitted to the measured shifts of 16 sites. In our tests that line put InSb itself at +0.47 mm/s, and not at zero. How well it ranks similar crystals hasn't been tested.", "Spin–orbit coupling is left out, which can move the gradients at and beside Sb. In our tests it moved some heavy elements' by next to nothing, and Bi's in Bi₂Se₃ by over half."], "structure": {"cell": {"a": 4.333, "c": 7.209}, "sites": [["Mg", "1a", 0, 0, 0], ["Zn", "2d", "1/3", "2/3", 0.3802], ["Sb", "2d", "1/3", "2/3", 0.762]], "relaxed_in": "r²SCAN", "starting_structure": "a calculated one from the Materials Project"}, "values": {"sites": {"Sb": {"isomer_shift_mm_per_s": 0.95, "quadrupole_coupling_mm_per_s": -1.71, "Vzz_1e21_V_per_m2": 3.89, "asymmetry": 0, "Vzz_axis": "along c (towards a neighbouring Zn)"}}}, "ground_state": {"method": "r²SCAN", "program": "dft", "energy_above_hull_meV_per_atom": 20, "magnetic_order": "none"}, "notes_on_the_results": {"notes": ["By Löwdin's projections, Sb's valence shell holds 1.82 s and 4.68 p electrons, of which the p orbital along the axis of Vzz holds 1.54 electrons, and the two across it 1.57 each on average. These counts move charge from anions to cations, so they compare only between sites with like neighbours, and to about 0.03 electron. In our tests an imbalance of under 0.2 electron followed the gradient poorly. In a few test crystals an s electron was worth about −19 mm/s of shift, and a p electron +1."]}, "run_times": {"this_property": ["r²SCAN single point with electric field gradients (5 atoms, 3,600 k-points): 10 s on 16 vCPUs (AMD EPYC).", "r²SCAN single point with electric field gradients (5 atoms, 1,944 k-points): 25 s on 4 vCPUs (AMD EPYC).", "r²SCAN single point (5 atoms, 972 k-points): 22 s on 4 vCPUs (AMD EPYC).", "Together these used 5.8 vCPU-minutes."]}}